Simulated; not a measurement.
{"formula": "CsNpSe3", "space_group": "Pm-3m", "property": "relaxed structure and formation energy", "method": {"name": "r²SCAN+rVV10", "program": "dft", "known_error": "On compounds of Pa to Cm in our tests, with or without rVV10, it missed over 50 measured formation enthalpies by 0.07 to 0.08 eV per atom and 147 volumes by 2.2% on average."}, "notes": ["A learned potential took the relaxation's first steps, and DFT finished it. No distortion of lower symmetry was looked for, except any that an order of spins or orbitals brings, so the crystal may be unstable against one.", "The hull is built from a list of measured and predicted phases of these elements, in the same method. Most of those were relaxed by a learned potential and then loosely by DFT, which in a few left the potential's cell as it was.", "In our tests the cohesive energies of Th to Cm missed by up to 1 eV per atom.", "The formation energy is relative to bcc Cs, α-Np and trigonal Se.", "Our list of phases has no other structure of this formula, so none was compared.", "A partly filled 5f shell has several states in r²SCAN, and a calculation can end in one that is up to 0.1 eV per atom above the lowest, with another gap and another ranking of the magnetic orders.", "The moments on neptunium are the spins alone, without the orbital moment, which opposes the spin and is usually as large or larger. The real moments on neptunium, and their order, may be quite different, or they may vanish.", "Neptunium has no stable isotope, so this crystal is radioactive.", "r²SCAN+rVV10 can give a metal moments that are too large, or that the real one lacks, and can choose the wrong order."], "caution": "Some of these results are doubtful; see the notes after them.", "values": {"formation_energy_eV_per_atom": -1.412, "energy_above_hull_meV_per_atom": 81, "cohesive_energy_eV_per_atom": 4.17, "band_gap_eV": 0.0, "states_at_fermi_level_per_eV_per_atom": null, "unenhanced_sommerfeld_coefficient_mJ_per_K2_per_mol_of_atoms": null, "density_g_per_cm3": 6.13, "volume_Å3_per_atom": 32.86, "magnetic_order": "ferromagnetic", "kind_of_order_is_decided_in_this_method": true, "net_moment_μB_per_formula_unit": 2.0, "formation_energy_with_spin_orbit_eV_per_atom": -1.417, "band_gap_with_spin_orbit_eV": 0.0, "states_at_fermi_level_with_spin_orbit_per_eV_per_atom": null, "dimensions_of_bonding": 3, "is_polar": false, "nearest_neighbours_Å": {"Np–Se": 2.74, "Cs–Se": 3.87}, "neighbours": {"Cs": "12 Se at 3.87 Å [CsSe₁₂ cuboctahedron]", "Np": "6 Se at 2.74 Å [NpSe₆ octahedron]", "Se": "2 Np at 2.74 Å (180° apart) and 4 Cs at 3.87 Å"}, "lowest_mixture_of_other_formulas": [{"formula": "CsNp2Se5", "space_group": "Cmcm", "share_of_atoms": 0.64, "formation_energy_eV_per_atom": -1.565, "structure_is_by_analogy": true}, {"formula": "Cs2Se3", "space_group": "Cmc2_1", "share_of_atoms": 0.2, "formation_energy_eV_per_atom": -1.013, "structure_is_from": "the Materials Project"}, {"formula": "CsNpSe2", "space_group": "P6_3/mmc", "share_of_atoms": 0.16, "formation_energy_eV_per_atom": -1.803, "structure_is_from": "Alexandria"}], "energy_above_that_mixture_meV_per_atom": 81}, "structure": {"cell": {"a": 5.477}, "sites": [["Cs", "1a", 0, 0, 0], ["Np", "1b", 0.5, 0.5, 0.5], ["Se", "3c", 0, 0.5, 0.5]], "relaxed_in": "r²SCAN+rVV10", "before_relaxation": {"source": "a calculated one from the Alexandria database", "space_group": "Pm-3m", "cell": {"a": 5.498}, "sites": [["Cs", "1a", 0, 0, 0], ["Np", "1b", 0.5, 0.5, 0.5], ["Se", "3c", 0, 0.5, 0.5]]}}, "notes_on_the_results": {"notes": ["The values with spin–orbit coupling rest on a further run, with no atom moved and the spins started along c. All the others leave it out. With Pa to Cm we haven't tested the coupling's effect on the formation energy against measurement, and it can differ much between functionals and between programs. The states vary steeply with energy near the Fermi level, so their average can be far from the density at that level itself.", "Through its 6 Se, Np shares corners with 6 Np (Np–Se–Np 180°). That count leaves out Cs.", "The relaxed crystal is itself among the listed phases, one from Alexandria.", "It has no gap, as the valence and conduction bands overlap, by at least 0.32 eV. r²SCAN puts the filled 5f levels of neptunium too high and the empty ones too low, which can close a gap, and then makes its magnetic order unreliable.", "With spin–orbit coupling it has no gap, as the valence and conduction bands, of both spins together, overlap by at least 0.24 eV. Without it there is none, as they overlap by at least 0.32 eV. The two overlaps come from different k-points, so a change in them needn't all be the coupling's.", "Spin–orbit coupling's changes are from two runs, with it and without it. The run without it is a repeat from larger moments, since a first one ended in another state. The run with it is a repeat by direct minimisation, since a first one ended in another state. The run without it has the ground state's energy to within 3 meV per atom, and no repeat with it ended clearly lower, though a few starts can't rule out a lower state.", "Its density of states at the Fermi level with spin–orbit coupling isn't given, since the runs for that may have filled the f orbitals differently from the ground state.", "No value is given for the states at the Fermi level or the Sommerfeld coefficient, since the states vary too steeply with energy there for an average to describe them."]}, "run_times": {"relaxation_and_ground_state": ["The learned potential PET-OMat, first guess at the structure, which DFT may not use (5 atoms): 4 s on 4 vCPUs (AMD EPYC).", "r²SCAN+rVV10 single point, 15 runs: from 13 s (5 atoms, 7×7×7 k-mesh, light settings) to 45 s (5 atoms, 9×9×9 k-mesh, spin-polarised) on 4 vCPUs (Intel Xeon), summing to 7.2 min.", "r²SCAN+rVV10 single point, 3 runs (spin-polarised, light settings): from 23 s (10 atoms, 250 k-points) to 1.9 min (20 atoms, 128 k-points) on 16 vCPUs, summing to 2.9 min.", "r²SCAN+rVV10 relaxation (5 atoms, 256 k-points, spin-polarised, 4 steps): 85 s on 4 vCPUs (Intel Xeon).", "r²SCAN+rVV10 relaxation (5 atoms, 250 k-points, spin-polarised, 5 steps): 33 s on 16 vCPUs (Intel Xeon).", "r²SCAN+rVV10 single point with band energies, 2 runs (5 atoms, 9×9×9 k-mesh, spin-polarised): 8 s (bands at 68 k-points) and 12 s (bands at 176 k-points) on 16 vCPUs (AMD EPYC).", "r²SCAN+rVV10 single point with band energies (5 atoms, 9×9×9 k-mesh, bands at 11 k-points, spin-polarised): 24 s on 4 vCPUs (AMD EPYC).", "r²SCAN+rVV10 single point with density of states, 2 runs (5 atoms, 108 k-points, 864-point k-mesh for the density of states, spin-polarised): 18 to 23 s each on 4 vCPUs (Intel Xeon).", "r²SCAN+rVV10+SOC single point with density of states (5 atoms, 108 k-points, 864-point k-mesh for the density of states): 69 s on 16 vCPUs (Intel Xeon).", "r²SCAN+rVV10+SOC single point with density of states, 2 runs (5 atoms, 108 k-points, 864-point k-mesh for the density of states): 2.8 to 4.5 min each on 4 vCPUs (Intel Xeon).", "r²SCAN+rVV10+SOC single point with band energies, 2 runs (5 atoms, 108 k-points, bands at 14 k-points): 2.7 to 7.8 min each on 4 vCPUs (Intel Xeon).", "Together these used 3.2 vCPU-hours."]}}